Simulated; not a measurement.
{"material": "Hf0.5Zr0.5O2 with Zn on 3.12% of the cation sites and compensating vacancies on 1.56% of the O sites, as a (001) film at -2% biaxial strain", "series": ["Hf0.5Zr0.5O2 with 1 X on cation sites and 1 anion vacancy, in a cell of 32 formula units, as a (001) film at -2% strain: the element X changes", "Hf0.5Zr0.5O2 with 1 Zn on cation sites and 1 anion vacancy, in a cell of 32 formula units, as a (001) film: the strain changes"], "method": "Plane-wave PAW DFT in our DFT code, with static nuclei, in a neutral periodic cell of 32 formula units, Zr16Hf15ZnO63. Structures were searched with the learned potential PET-MAD, which also proposed the steps, and relaxed on r²SCAN+rVV10's forces at the k-point (¼, ¼, ¼). Values in r²SCAN, PBEsol and LDA are each relaxed again in that functional, on its own lattice, and HSE06's are single points on the r²SCAN+rVV10 structures. Energies, gaps and charges are taken on four k-points that include Γ, after a search for lower electronic states, which also tries spin in the main method, and in the others if the gap is narrow. A gap is between the last filled and the first empty level there, a defect's included. The smooth cutoff is centred at 570 eV, or 510 eV in HSE06. The film is a bulk cell with no surfaces, whose plane is held at this strain from the same composition's stress-free polar phase (positive is tensile). It can stretch and shear out of that plane. The polar phase's long axis is a, its polar and spacer layers alternate along b, and its polar axis is c. Space groups are those of the pure oxides. The starting state was tested for a plateau by relaxing its atoms further, towards 0.001 eV/Å, and then its cell if they moved, and any fall of over 0.5 meV per formula unit was kept. The reversed states and any minimum on a route weren't tested so. The cations are in one fixed quasi-random arrangement. VASP 6.6.1 repeated the r²SCAN+rVV10 points at (¼, ¼, ¼) and 600 eV. Coordinations are Hoppe's effective ones, with their weighted bond lengths. The dopants' and vacancies' sites aren't searched again in the reversed state, so it can differ in energy. Uniform reversal is a climbing elastic band on which the rows of anions along c are held in step, as is the ions' net shift along a and b. The atoms are otherwise free. A barrier is its top over the starting state. That top wasn't tested for a second unstable direction, so a lower way may lie beside it. The polarisation is half the charge that a reversal moves along c, by Berry phases. Those phases, and the images' and the reversed state's energies, are at (¼, ¼, ¼). The steepest slope is the field along c at which the band's own path would run downhill throughout. Nothing is relaxed in a field, so it only estimates the intrinsic coercive field. Real films switch by nuclei and moving walls, at lower fields. The free path holds no atoms, and its barrier depends on the cell's size. It was searched with PET-MAD, on which its way between the saddles rests. The other methods have only the saddle that is highest in the main one.", "known_errors": ["The checks against measurements give mean differences, for r²SCAN+rVV10 unless another method is named. Our marks were set beforehand. A value's is in brackets, and changes between compositions or stresses have to be within 50% of their size, with 80% going the right way.", "The polarisation by the tetragonal route, against spontaneous ones inferred from Y-doped HfO2 films: 12% off on 3 values (mark 20%). This met our marks.", "That polarisation, against √3 times the remanent one of (111) HfO2 films with Ce, Y or Zr: 2.1 times as large on 5 values (mark 20%); the changes are 46% off; 2 of 2 go the right way. This missed our marks. A remanent value counts only the part of a film that is polar and switches.", "The steepest slope of a uniform reversal's energy against its polarisation, on the route where it's least, against the coercive fields along c of (111) HfO2 films with Ce, Y or Zr: 7.7 times as large on 5 values (mark 50%). This missed our marks. Films switch by nuclei and moving walls.", "Barriers have no measured values. Other dopants weren't checked, nor the effects of vacancies or strain.", "VASP's r²SCAN+rVV10 differs by 4% on 22 barriers (of 74 meV per formula unit on average).", "In undoped crystals, on 24 barriers (of 106 meV per formula unit on average), the differences from the RPA are 5% for r²SCAN+rVV10, 7% for r²SCAN, 5% for PBEsol, 9% for LDA and 12% for HSE06.", "The free path is searched twice, the second time harder, and the lower sound one is kept. ", "Our DFT code warns that the Berry phases' mesh is coarse, but 2×2×4 k-points changed 15 polarisations by 0.3% at most.", "Another quasi-random arrangement of the dopants changed 48 uniform barriers by 11% on average, and 37 meV per formula unit at most."], "doubts": ["Some of these results are doubtful; see the notes after them."], "starting_state": {"r²SCAN+rVV10": {"a_b_c_A": [5.138, 4.937, 5.144], "angles_deg": [90.0, 90.1, 90.0], "volume_per_cation_site_A3": 32.62, "by_element": {"Zn": {"coordination": 5.1, "bond_A": 2.085, "bader_charge_e": 1.37}, "Hf": {"coordination": 6.7, "bond_A": 2.113, "bader_charge_e": 2.72}, "Zr": {"coordination": 6.7, "bond_A": 2.128, "bader_charge_e": 2.68}, "O": {"coordination": 3.4, "bond_A": 2.118, "bader_charge_e": -1.35}}, "mean_anion_shifts_from_fluorite_A": {"tetragonal_along_a": 0.329, "polar_along_c": 0.289, "antipolar_along_c": 0.292}, "mean_stress_in_the_plane_GPa": -9.6}, "gap_eV": {"r²SCAN+rVV10": 4.02, "HSE06": 5.2}}, "uniform_reversal": {"by the tetragonal structure": {"motion": "The threefold oxygens go back through their fluorite sites, and the same layers end polar.", "barrier_meV_per_formula_unit": {"r²SCAN+rVV10": 51.3, "r²SCAN": 51.7, "PBEsol": 47.2, "LDA": 42.2, "HSE06": 46.7, "r²SCAN+rVV10 in VASP": 51.8}, "polarisation_uC_per_cm2": {"r²SCAN+rVV10": 55.7, "r²SCAN": 54.3, "PBEsol": 56.1, "LDA": 57.0}, "steepest_slope_as_a_field_there_and_back_MV_per_cm": {"r²SCAN+rVV10": [12.2, 10.3], "r²SCAN": [11.7, 10.3], "PBEsol": [11.3, 9.7], "LDA": [10.8, 9.2]}, "reversed_state's_energy_meV_per_formula_unit": {"r²SCAN+rVV10": 13.2, "r²SCAN": 12.9, "PBEsol": 11.9, "LDA": 12.0}, "r²SCAN+rVV10": {"tetragonal_minimum": "yes", "anions'_mean_travel_against_the_cations_A": 0.567, "effective_charge_of_an_anion_over_that_travel_e": -2.03, "images": {"charge_switched_uC_per_cm2": [0.0, 7.0, 14.0, 21.5, 29.8, 41.0, 54.4, 69.3, 83.1, 89.7, 97.1, 104.4, 111.4], "energy_meV_per_formula_unit": [0.0, 7.5, 24.3, 40.0, 46.1, 38.7, 30.5, 40.8, 51.1, 47.5, 35.5, 20.4, 13.2], "largest_force_left_eV_per_A": 0.04}}, "top": {"r²SCAN+rVV10": {"a_b_c_A": [5.138, 4.937, 5.135], "angles_deg": [90.1, 90.0, 90.0], "volume_per_cation_site_A3": 32.57, "by_element": {"Zn": {"coordination": 5.1, "bond_A": 2.068, "bader_charge_e": 1.39}, "Hf": {"coordination": 6.5, "bond_A": 2.111, "bader_charge_e": 2.73}, "Zr": {"coordination": 6.6, "bond_A": 2.128, "bader_charge_e": 2.69}, "O": {"coordination": 3.3, "bond_A": 2.118, "bader_charge_e": -1.35}}, "mean_anion_shifts_from_fluorite_A": {"tetragonal_along_a": 0.271, "polar_along_c": -0.125, "antipolar_along_c": -0.102}, "mean_stress_in_the_plane_GPa": -10.2}, "gap_eV": {"r²SCAN+rVV10": 4.25, "HSE06": 5.43}}}, "with the layers changing roles": {"motion": "The spacer layers turn polar as the polar ones turn into spacers. Halfway is the Pbcn structure, or the tetragonal one where the antipolar shift vanishes.", "barrier_meV_per_formula_unit": {"r²SCAN+rVV10": 65.2, "r²SCAN": 63.3, "PBEsol": 59.9, "LDA": 57.3, "HSE06": 59.5, "r²SCAN+rVV10 in VASP": 66.1}, "polarisation_uC_per_cm2": {"r²SCAN+rVV10": 57.0, "r²SCAN": 55.1, "PBEsol": 56.8, "LDA": 57.9}, "steepest_slope_as_a_field_there_and_back_MV_per_cm": {"r²SCAN+rVV10": [12.7, 10.9], "r²SCAN": [12.6, 10.5], "PBEsol": [11.9, 10.0], "LDA": [11.2, 9.7]}, "reversed_state's_energy_meV_per_formula_unit": {"r²SCAN+rVV10": 24.1, "r²SCAN": 23.7, "PBEsol": 24.3, "LDA": 26.1}, "antipolar_shift_near_halfway_A": {"r²SCAN+rVV10": 0.0, "r²SCAN": 0.01, "PBEsol": 0.01, "LDA": 0.01}, "r²SCAN+rVV10": {"anions'_mean_travel_against_the_cations_A": 0.579, "effective_charge_of_an_anion_over_that_travel_e": -2.04, "images": {"charge_switched_uC_per_cm2": [0.0, 9.3, 18.8, 28.7, 38.8, 49.1, 53.1, 54.5, 54.9, 73.2, 85.6, 101.2, 114.0], "energy_meV_per_formula_unit": [0.0, 13.0, 36.4, 49.2, 46.7, 38.7, 37.3, 37.3, 37.3, 54.0, 65.1, 43.5, 24.1], "largest_force_left_eV_per_A": 0.03}}, "top": {"r²SCAN+rVV10": {"a_b_c_A": [5.138, 4.937, 5.142], "angles_deg": [90.2, 89.0, 90.0], "volume_per_cation_site_A3": 32.61, "by_element": {"Zn": {"coordination": 5.1, "bond_A": 2.082, "bader_charge_e": 1.39}, "Hf": {"coordination": 6.4, "bond_A": 2.105, "bader_charge_e": 2.73}, "Zr": {"coordination": 6.5, "bond_A": 2.126, "bader_charge_e": 2.69}, "O": {"coordination": 3.3, "bond_A": 2.115, "bader_charge_e": -1.35}}, "mean_anion_shifts_from_fluorite_A": {"tetragonal_along_a": 0.279, "polar_along_c": -0.137, "antipolar_along_c": 0.114}, "mean_stress_in_the_plane_GPa": -10.9}, "gap_eV": {"r²SCAN+rVV10": 4.18, "HSE06": 5.35}}}, "across the cation planes": {"motion": "The threefold oxygens go on through a plane of cations, by the Pbcm structure. That moves charge the opposite way to the other two routes.", "barrier_meV_per_formula_unit": {"r²SCAN+rVV10": 126.7, "r²SCAN": 136.4, "PBEsol": 124.7, "HSE06": 147.4, "r²SCAN+rVV10 in VASP": 129.2}, "polarisation_uC_per_cm2": {"r²SCAN+rVV10": 64.7, "r²SCAN": 65.6, "PBEsol": 64.8, "LDA": 65.7}, "steepest_slope_as_a_field_there_and_back_MV_per_cm": {"r²SCAN+rVV10": [17.0, 17.8], "r²SCAN": [17.7, 18.2], "PBEsol": [17.9, 18.5]}, "reversed_state's_energy_meV_per_formula_unit": {"r²SCAN+rVV10": 1.0, "r²SCAN": 1.0, "PBEsol": 0.7, "LDA": 0.7}, "no_field": "In LDA the band takes another way, or is too irregular for one.", "r²SCAN+rVV10": {"anions'_mean_travel_against_the_cations_A": 0.686, "effective_charge_of_an_anion_over_that_travel_e": -1.95, "images": {"charge_switched_uC_per_cm2": [0.0, 8.3, 17.5, 32.8, 49.8, 69.8, 84.7, 98.8, 111.5, 121.6, 129.5], "energy_meV_per_formula_unit": [0.0, 8.1, 31.6, 83.4, 120.1, 126.7, 116.6, 80.1, 34.8, 8.6, 1.0], "largest_force_left_eV_per_A": 0.08}}, "top": {"r²SCAN+rVV10": {"a_b_c_A": [5.138, 4.937, 5.111], "volume_per_cation_site_A3": 32.42, "by_element": {"Zn": {"coordination": 4.8, "bond_A": 2.021, "bader_charge_e": 1.36}, "Hf": {"coordination": 6.3, "bond_A": 2.111, "bader_charge_e": 2.71}, "Zr": {"coordination": 6.2, "bond_A": 2.119, "bader_charge_e": 2.67}, "O": {"coordination": 3.2, "bond_A": 2.104, "bader_charge_e": -1.34}}, "mean_anion_shifts_from_fluorite_A": {"tetragonal_along_a": 0.37, "polar_along_c": 0.654, "antipolar_along_c": 0.651}, "mean_stress_in_the_plane_GPa": -5.5}, "gap_eV": {"r²SCAN+rVV10": 3.83, "HSE06": 4.98}}}}, "easiest_uniform_route": {"r²SCAN+rVV10": "by the tetragonal structure", "r²SCAN": "by the tetragonal structure", "PBEsol": "by the tetragonal structure", "HSE06": "by the tetragonal structure", "r²SCAN+rVV10 in VASP": "by the tetragonal structure"}, "lowest_free_path_found": {"search": "PET-MAD relaxed 14 paths, towards 3 reversed states. The one that was kept, by its r²SCAN+rVV10 top, began as the route across the cation planes, taken by single rows of oxygen. It has 7 high summits in PET-MAD, of which r²SCAN+rVV10 refined 1.", "barrier_meV_per_formula_unit": {"r²SCAN+rVV10": 28.5, "r²SCAN": 29.2, "PBEsol": 27.3, "LDA": 29.0, "HSE06": 31.9, "r²SCAN+rVV10 in VASP": 29.4}, "PET-MAD": {"deepest_well_on_the_way_under_both_polar_states_meV_per_formula_unit": 40}, "r²SCAN+rVV10": {"barrier_eV_per_cell": 0.91, "barrier_over_the_lowest_uniform_one": 0.56, "rows_of_oxygen_at_the_top": {"under a fifth of the way": 0, "on their way": 1, "over four fifths of the way": 7}}, "top": {"r²SCAN+rVV10": {"a_b_c_A": [5.138, 4.937, 5.15], "angles_deg": [91.4, 90.1, 90.0], "volume_per_cation_site_A3": 32.65, "by_element": {"Zn": {"coordination": 4.8, "bond_A": 2.054, "bader_charge_e": 1.37}, "Hf": {"coordination": 6.6, "bond_A": 2.107, "bader_charge_e": 2.72}, "Zr": {"coordination": 6.6, "bond_A": 2.127, "bader_charge_e": 2.68}, "O": {"coordination": 3.3, "bond_A": 2.113, "bader_charge_e": -1.35}}, "mean_anion_shifts_from_fluorite_A": {"tetragonal_along_a": 0.297, "polar_along_c": 0.904, "antipolar_along_c": 0.895}, "mean_stress_in_the_plane_GPa": -8.8}, "gap_eV": {"r²SCAN+rVV10": 4.09, "HSE06": 5.27}}}, "changes": {"from": "Hf0.5Zr0.5O2 with Zn on 3.12% of the cation sites and compensating vacancies on 1.56% of the O sites, as a (001) film at 0% biaxial strain", "the barrier to uniform reversal by the tetragonal structure, in meV per formula unit": {"r²SCAN+rVV10": 2.7, "r²SCAN": 5.1, "PBEsol": 0.9, "LDA": -1.5, "HSE06": 1.1, "methods_agree_on_the_sign": "too close to tell"}, "the barrier to uniform reversal with the layers changing roles, in meV per formula unit": {"r²SCAN+rVV10": 11.2, "LDA": 6.2, "HSE06": 10.3, "methods_agree_on_the_sign": "yes among these, but there is no value in r²SCAN and PBEsol", "note": "The other case's record lists a doubt on this."}, "the barrier to uniform reversal across the cation planes, in meV per formula unit": {"r²SCAN+rVV10": -16.8, "r²SCAN": -19.0, "PBEsol": -21.0, "HSE06": -24.6, "methods_agree_on_the_sign": "yes among these, but there is no value in LDA"}, "the barrier on the lowest free path found, in meV per formula unit": {"r²SCAN+rVV10": -6.1, "r²SCAN": -6.0, "PBEsol": -4.8, "LDA": -5.6, "HSE06": -4.9, "methods_agree_on_the_sign": "yes", "note": "The other case's record lists a doubt on this."}, "the polarisation that reverses by the tetragonal structure, in μC/cm²": {"r²SCAN+rVV10": 6.2, "r²SCAN": 6.6, "PBEsol": 6.0, "LDA": 5.0, "methods_agree_on_the_sign": "yes"}, "the polarisation that reverses across the cation planes, in μC/cm²": {"r²SCAN+rVV10": -1.8, "r²SCAN": -2.2, "PBEsol": -1.5, "LDA": -0.6, "methods_agree_on_the_sign": "yes"}}, "r²SCAN+rVV10_structure_at_the_top_by_the_tetragonal_structure": {"cell_A": [[10.277, 0.0, 0.0], [0.0, 9.875, 0.0], [-0.004, -0.022, 10.27]], "fractional_positions": {"Zn": "0.9973 0.0147 0.0394", "Hf": "0.9893 0.0070 0.5302; 0.0088 0.2363 0.7845; 0.9945 0.4948 0.5189; 0.0083 0.7547 0.2723; 0.2358 0.2452 0.5311; 0.2443 0.7496 0.5243; 0.5051 0.2492 0.2767; 0.5077 0.2527 0.7779; 0.4892 0.5091 0.0336; 0.4899 0.5040 0.5247; 0.5077 0.7461 0.2823; 0.7427 0.0124 0.7656; 0.7469 0.2410 0.0240; 0.7424 0.2513 0.5212; 0.7393 0.7442 0.0343", "Zr": "0.0063 0.2423 0.2744; 0.9899 0.5081 0.0286; 0.0169 0.7352 0.7611; 0.2551 0.0042 0.2733; 0.2588 0.0064 0.7825; 0.2416 0.2468 0.0275; 0.2520 0.5060 0.2771; 0.2625 0.5054 0.7812; 0.2369 0.7540 0.0267; 0.4946 0.0065 0.0286; 0.4881 0.0094 0.5264; 0.5141 0.7473 0.7777; 0.7568 0.0015 0.2702; 0.7553 0.5022 0.2770; 0.7597 0.5050 0.7753; 0.7512 0.7501 0.5268", "O": "0.1484 0.1313 0.1608; 0.1029 0.1142 0.4042; 0.1375 0.1098 0.6529; 0.1083 0.1091 0.9068; 0.0879 0.3690 0.1309; 0.1550 0.3653 0.3857; 0.0793 0.3502 0.6269; 0.1655 0.3510 0.8693; 0.1381 0.6236 0.1487; 0.1032 0.6187 0.3976; 0.1463 0.6137 0.6480; 0.1111 0.6075 0.8967; 0.0929 0.8722 0.1314; 0.1632 0.8577 0.3733; 0.0904 0.8548 0.6146; 0.1502 0.8558 0.8685; 0.3950 0.1389 0.1479; 0.3526 0.1391 0.3991; 0.3880 0.1408 0.6503; 0.3597 0.1395 0.8993; 0.3365 0.3966 0.1270; 0.4079 0.3940 0.3754; 0.3335 0.3943 0.6248; 0.4157 0.3963 0.8804; 0.3890 0.6422 0.1504; 0.3560 0.6365 0.3974; 0.3978 0.6388 0.6476; 0.3604 0.6411 0.8998; 0.3404 0.8963 0.1237; 0.4101 0.8910 0.3802; 0.3397 0.8924 0.6290; 0.4140 0.8931 0.8774; 0.6431 0.1155 0.1450; 0.6035 0.1172 0.3947; 0.6366 0.1282 0.6442; 0.6049 0.1168 0.8945; 0.5876 0.3591 0.1268; 0.6526 0.3646 0.3823; 0.5868 0.3711 0.6338; 0.6681 0.3557 0.8749; 0.6362 0.6152 0.1546; 0.6066 0.6195 0.4055; 0.6486 0.6270 0.6536; 0.6107 0.6148 0.9043; 0.5901 0.8607 0.1329; 0.6610 0.8608 0.3807; 0.5993 0.8767 0.6362; 0.6766 0.8634 0.8835; 0.8890 0.1396 0.1496; 0.8535 0.1285 0.4003; 0.8852 0.1350 0.6477; 0.8574 0.1160 0.8941; 0.8346 0.3933 0.1239; 0.9022 0.3816 0.3797; 0.8332 0.3928 0.6240; 0.9136 0.3894 0.8784; 0.8881 0.6357 0.1510; 0.8552 0.6299 0.3987; 0.8985 0.6257 0.6424; 0.8641 0.6562 0.8948; 0.8435 0.8865 0.1267; 0.9063 0.8819 0.3926; 0.8550 0.8776 0.6632"}}, "notes_on_the_results": {"doubts": ["In LDA the band across the cation planes settled on another way than in r²SCAN+rVV10, so its top (123.9 meV per formula unit) isn't counted as this route's barrier.", "In PET-MAD the free path passes through a structure 40 meV per formula unit below both polar states. The barrier that is given counts from the start, and the climb out of that structure is larger."]}, "run_times": ["tighter r²SCAN+rVV10 relaxations of the phases in our DFT code, 6 runs (95 atoms): 53 to 311 s each on 8 vCPUs (AMD EPYC 9755, Intel Xeon).", "one route's r²SCAN+rVV10 relaxations and elastic bands in our DFT code, with starts and steps from PET-MAD, 3 runs (95 atoms): 1,146 to 1,227 s each on 8 vCPUs (AMD EPYC 9755).", "a search for paths with PET-MAD, and its r²SCAN+rVV10 saddles in our DFT code, 2 runs (95 atoms): 1,182 to 2,048 s each on 16 vCPUs (AMD EPYC 9755).", "r²SCAN+rVV10 single points in our DFT code, with a search for lower electronic states and Bader charges (95 atoms): 2,182 s on 8 vCPUs (AMD EPYC 9755).", "the phases, bands and saddle relaxed again in r²SCAN, in our DFT code, with steps from PET-MAD (95 atoms): 1,857 s on 8 vCPUs (AMD EPYC 9755).", "tighter r²SCAN relaxations of the phases in our DFT code (95 atoms): 274 s on 8 vCPUs (AMD EPYC 9755).", "r²SCAN single points in our DFT code, with a search for lower electronic states (95 atoms): 846 s on 8 vCPUs (AMD EPYC 9755).", "the phases, bands and saddle relaxed again in PBEsol, in our DFT code, with steps from PET-MAD (95 atoms): 1,673 s on 8 vCPUs (AMD EPYC 9755).", "tighter PBEsol relaxations of the phases in our DFT code (95 atoms): 237 s on 8 vCPUs (AMD EPYC 9755).", "PBEsol single points in our DFT code, with a search for lower electronic states (95 atoms): 206 s on 8 vCPUs (AMD EPYC 9755).", "the phases, bands and saddle relaxed again in LDA, in our DFT code, with steps from PET-MAD (95 atoms): 2,116 s on 8 vCPUs (AMD EPYC 9755).", "tighter LDA relaxations of the phases in our DFT code (95 atoms): 183 s on 8 vCPUs (AMD EPYC 9755).", "LDA single points in our DFT code, with a search for lower electronic states (95 atoms): 278 s on 8 vCPUs (AMD EPYC 9755).", "HSE06 single points in our DFT code, with a search for lower electronic states (95 atoms): 73 s on one H100.", "r²SCAN+rVV10 single points in our DFT code, with a search for lower electronic states and Berry phases (95 atoms): 2,363 s on 8 vCPUs (AMD EPYC 9755).", "r²SCAN single points in our DFT code, with a search for lower electronic states and Berry phases (95 atoms): 2,504 s on 8 vCPUs (AMD EPYC 9755).", "PBEsol single points in our DFT code, with a search for lower electronic states and Berry phases (95 atoms): 700 s on 8 vCPUs (AMD EPYC 9755).", "LDA single points in our DFT code, with a search for lower electronic states and Berry phases (95 atoms): 627 s on 8 vCPUs (AMD EPYC 9755)."]}